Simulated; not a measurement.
{"formula": "CrGe2Br6", "space_group": "C2/m", "property": "relaxed structure and formation energy", "method": {"name": "r²SCAN+U+rVV10 (U = 1 eV on Cr)", "program": "dft", "known_error": "On oxides and halides with a U in our tests, it missed measured formation enthalpies by 0.03 eV per atom and volumes by 2% on average. Its competing phases and elements may have used any of our builds. Put on one zero, their energies agreed within 0.13 meV per atom in nine of ten, but about one magnetic run in fifty ended in another state."}, "notes": ["The hull is built from a list of measured and predicted phases of these elements, in the same method. Most of those were relaxed by a learned potential and then loosely by DFT, which in a few left the potential's cell as it was.", "The energies of the metals with a U, and of O₂, F₂ and Cl₂, each have a shift that is fitted to measured formation enthalpies.", "A label such as Br1 counts that element's sites, in the structure's order.", "Our list of phases has no other structure of this formula, so none was compared.", "In our tests on five chlorides and bromides, the gap in r²SCAN with a U was up to 1.5 eV too narrow.", "r²SCAN+U+rVV10 can choose the wrong magnetic order, or give one to a crystal that really has none."], "caution": "Some of these results are doubtful; see the notes after them.", "values": {"formation_energy_eV_per_atom": -0.678, "energy_above_hull_meV_per_atom": 46, "band_gap_eV": 1.06, "gap_is_direct": false, "least_direct_gap_eV": 1.11, "density_g_per_cm3": 4.4, "volume_Å3_per_atom": 28.36, "magnetic_order": "ferromagnetic", "kind_of_order_is_decided_in_this_method": false, "net_moment_μB_per_formula_unit": 4.0, "dimensions_of_bonding": 1, "is_polar": false, "nearest_neighbours_Å": {"Cr–Br": 2.52, "Ge–Br": 2.59}, "neighbours": {"Cr": "6 Br (2 at 2.52 and 4 at 2.75 Å) [CrBr₆ octahedron]", "Ge": "6 Br at 2.59 to 3.28 Å", "Br1": "1 Cr at 2.52 Å and 2 Ge at 2.96 Å", "Br2": "3 Ge (2 at 2.70 and 1 at 3.28 Å, the nearest two 95° apart)", "Br3": "1 Ge at 2.59 Å and 2 Cr at 2.75 Å"}, "shortest_distances_of_other_pairs_Å": {"Cr–Ge": 3.96, "Cr–Cr": 3.97, "Ge–Ge": 3.97}, "lowest_mixture_of_other_formulas": [{"formula": "GeBr2", "space_group": "P2_1/c", "share_of_atoms": 0.5, "formation_energy_eV_per_atom": -0.563, "structure_is_from": "the Materials Project"}, {"formula": "CrBr3", "space_group": "R-3", "share_of_atoms": 0.444, "formation_energy_eV_per_atom": -0.996, "structure_is_from": "the Materials Project"}, {"formula": "Ge", "share_of_atoms": 0.056}], "energy_above_that_mixture_meV_per_atom": 46}, "structure": {"cell": {"a": 16.523, "b": 3.974, "c": 7.796, "beta": 94.29}, "sites": [["Cr", "2a", 0, 0, 0], ["Ge", "4i", 0.3352, 0, 0.7067], ["Br", "4i", 0.1525, 0, 0.0117], ["Br", "4i", 0.1498, 0, 0.5231], ["Br", "4i", 0.4921, 0, 0.7562]], "relaxed_in": "r²SCAN+U+rVV10 (U = 1 eV on Cr)", "before_relaxation": {"source": "a calculated one from the Alexandria database", "space_group": "C2/m", "cell": {"a": 17.746, "b": 4.041, "c": 8.418, "beta": 105.41}, "sites": [["Cr", "2a", 0, 0, 0], ["Ge", "4i", 0.3397, 0, 0.67], ["Br", "4i", 0.1487, 0, 0.0746], ["Br", "4i", 0.1596, 0, 0.5553], ["Br", "4i", 0.4958, 0, 0.7754]]}}, "notes_on_the_results": {"notes": ["DFT reaches this structure both by itself and after a learned potential has taken the relaxation's first steps. No distortion of lower symmetry was looked for, except any that an order of spins or orbitals brings, so the crystal may be unstable against one.", "Another state ties with parallel spins, which are shown by convention.", "The crystal's relaxation moved far from the starting structure.", "Through its 6 Br, Cr shares edges with 2 Cr and 4 Ge. Through its 6 Br, Ge shares edges with 2 Cr and 4 Ge.", "The strongest bonds, judged by their lengths, form chains, and the shortest contact between those is Ge–Br at 3.28 Å.", "The formation energy is relative to Cr's fitted energy, diamond Ge and solid Br₂.", "The magnetic order is undecided, since the lowest states are too close to rank with confidence.", "Occupations of the d shells' natural orbitals, out of 1 for each spin, with U = 1 eV on Cr: Cr, majority 0.99 × 4, 0.30 and minority 0.17, 0.09, 0.05, 0.04, 0.03.", "The electrons with a U may settle in several states, and this is the lowest that a search found in this cell.", "The band gap is indirect, from the zone-boundary point k = (0.5, 0.5, 0) to Γ. Both edges of the gap belong to the majority spin. The least direct gap within one spin lies at Γ. Here k is in the reciprocal axes of the conventional cell."]}, "run_times": {"relaxation_and_ground_state": ["The learned potential PET-OMat, first guess at the structure, which DFT may not use (9 atoms): 8 s on 4 vCPUs (Intel Xeon).", "r²SCAN+U+rVV10 single point, 14 runs (spin-polarised): from 8 s (9 atoms, 25 k-points, light settings) to 67 s (18 atoms, 12 k-points, light settings) on 4 vCPUs (Intel Xeon), summing to 5.8 min.", "r²SCAN+U+rVV10 single point, 12 runs (spin-polarised, light settings): from 7 s (18 atoms, 18 k-points) to 43 s (36 atoms, 32 k-points) on 16 vCPUs (Intel Xeon), summing to 3.2 min.", "r²SCAN+U+rVV10 search for the lowest filling of the orbitals, 3 runs (9 atoms, 10 k-points, spin-polarised, light settings): 17 to 29 s each on 4 vCPUs (Intel Xeon), summing to 68 s.", "r²SCAN+U+rVV10 relaxation, 6 runs (spin-polarised): from 7 s (9 atoms, 36 k-points, 2 steps) to 80 s (18 atoms, 80 k-points, 2 steps) on 16 vCPUs (Intel Xeon), summing to 2.9 min.", "r²SCAN+U+rVV10 single point with band energies, 2 runs (9 atoms, 160 k-points, spin-polarised): 15 s (bands at 13 k-points) and 28 s (bands at 89 k-points) on 16 vCPUs (Intel Xeon).", "Together these used 2.3 vCPU-hours."]}}